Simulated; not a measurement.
{"formula": "Ca6Ge2N", "space_group": "P2_1/c", "property": "orbital make-up of the electronic states", "method": {"name": "r²SCAN, with Löwdin's projections of the states", "program": "our DFT code", "known_error": "In our tests on 61 crystals, our DFT code and VASP agreed within 0.05 eV on a centre and 1 point on a share nine times in ten, but another choice of orbitals often changes a share by 10 to 60% of itself, and typically moves a centre by 0.1 eV, or by 0.3 for an early metal's d and 0.7 for a metal's p."}, "notes": ["Our DFT code projects the states on free atoms' orbitals, made orthogonal by Löwdin's method, and our own script averages over energy, so counts and shares are approximate.", "A shell's centre is the mean energy of the middle 80% of its filled states, over all its element's atoms, and its marks are the means around their 10% and 90% points. Its count includes its share of the bonds, so a formally empty shell has one too.", "What a shell has below the lowest energy that is counted, as in the 2s bands of N, O and F, is left out, so its count can be short.", "Energies are from the valence-band top, and states are counted down to −12 eV, or −17 for Ge 4s. A shell may have gaps between its marks, so its centre is a mean and needn't be a level. Weight in a distant band can pull a mark far out, and the centre too.", "The shares of the highest filled and the lowest empty state are means over any states that are degenerate with them. Those within 0.3 eV can differ, since a flatter band nearby can outweigh that state.", "The rest of the states lies in shells that aren't named, such as most elements' outer s, or in no orbital, as between the atoms. Most metals' empty p shells aren't projected on, so their neighbours' counts and shares take in part of that weight.", "The empty d shell of Ca is projected on for the shares, and not for the counts.", "The d shell of Ca is wide enough to take in part of the neighbours' states, so its weight in the filled states can be too high.", "The remaining notes are on the crystal's structure and ground state.", "r²SCAN can choose the wrong magnetic order, or give one to a crystal that really has none."], "structure": {"cell": {"a": 6.815, "b": 7.091, "c": 11.819, "beta": 124.87}, "sites": [["Ca", "4e", 0.159, 0.0199, 0.2377], ["Ca", "4e", 0.2256, 0.7171, 0.0413], ["Ca", "4e", 0.3262, 0.186, 0.0418], ["Ge", "4e", 0.2641, 0.0568, 0.7493], ["N", "2a", 0, 0, 0]], "relaxed_in": "r²SCAN", "starting_structure": "a calculated one from the Alexandria database"}, "values": {"filled_shells": {"Ge 4s": {"electrons_per_atom": 1.7, "centre_eV": -7.23, "lower_mark_eV": -7.5, "upper_mark_eV": -5.9}, "Ge 4p": {"electrons_per_atom": 4.4, "centre_eV": -0.86, "lower_mark_eV": -2.1, "upper_mark_eV": -0.2}, "N 2p": {"electrons_per_atom": 4.9, "centre_eV": -2.16, "lower_mark_eV": -2.6, "upper_mark_eV": -1.1}}, "shares_within_0.3_eV_of_the_valence_band_top_percent": {"Ge 4p": 51, "Ca 3d": 39, "N 2p": 2, "the rest": 9}, "shares_within_0.3_eV_of_the_conduction_band_bottom_percent": {"Ca 3d": 50, "Ge 4p": 9, "N 2p": 2, "Ge 4s": 1, "the rest": 38}, "shares_of_the_highest_filled_state_percent": {"Ge 4p": 42, "Ca 3d": 39, "N 2p": 3, "the rest": 15}, "shares_of_the_lowest_empty_state_percent": {"Ca 3d": 44, "Ge 4p": 10, "Ge 4s": 6, "N 2p": 4, "the rest": 37}}, "ground_state": {"method": "r²SCAN", "program": "our DFT code", "energy_above_hull_meV_per_atom": 0, "magnetic_order": "antiferromagnetic"}, "notes_on_the_results": {"notes": ["The remaining notes are on the crystal's structure and ground state.", "Each spin is spread over several atoms or lies between them. The spin density's absolute value adds up to 0.97 μB per formula unit, and the moments within atomic spheres, without their signs, to 0.13. The state that counts as parallel spins has a net moment of 1.00 μB per formula unit.", "Another opposed order of its spins, which wasn't relaxed, may lie as low, and would have somewhat different moments and bands."]}, "run_times": {"this_property": ["Our DFT code, r²SCAN single point with density of states, 2 runs (36 atoms, 36 k-points, 200-point k-mesh for the density of states, spin-polarised): 5.3 to 18 min each on 16 vCPUs (Intel Xeon).", "Of these, the runs added for the analysis of the shells (methods run: r²SCAN) used 4.9 vCPU-hours.", "Of these, the runs added for the analysis of the band edges (methods run: r²SCAN) used 85 vCPU-minutes.", "A calculation may also rest on runs that weren't added for it."]}}